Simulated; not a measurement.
{"formula": "BaAg2In", "space_group": "P6_3/mmc", "property": "relaxed structure and formation energy", "method": {"name": "r²SCAN", "program": "dft", "known_error": "On alloys and other crystals with few anions or none in our tests, it missed measured formation enthalpies by 0.05 eV per atom and volumes by 1.5% on average. Its competing phases and elements may have used any of our builds. Put on one zero, their energies agreed within 0.13 meV per atom in nine of ten, but about one magnetic run in fifty ended in another state."}, "notes": ["A learned potential took the relaxation's first steps, and DFT finished it. No distortion of lower symmetry was looked for, except any that an order of spins or orbitals brings, so the crystal may be unstable against one.", "The hull is built from a list of measured and predicted phases of these elements, in the same method. Most of those were relaxed by a learned potential and then loosely by DFT, which in a few left the potential's cell as it was.", "In our tests the cohesive energies of 22 transition metals missed by 0.4 eV per atom on average, and a compound carries its elements' errors in proportion.", "The states at the Fermi level are averaged over about 0.1 eV.", "The formation energy is relative to bcc Ba, fcc Ag and tetragonal In."], "values": {"formation_energy_eV_per_atom": -0.316, "energy_above_hull_meV_per_atom": 48, "cohesive_energy_eV_per_atom": 2.86, "band_gap_eV": 0.0, "states_at_fermi_level_per_eV_per_atom": 0.56, "unenhanced_sommerfeld_coefficient_mJ_per_K2_per_mol_of_atoms": 1.32, "density_g_per_cm3": 6.72, "volume_Å3_per_atom": 28.9, "magnetic_order": "none", "dimensions_of_bonding": 3, "is_polar": false, "nearest_neighbours_Å": {"Ag–In": 2.84, "Ba–Ag": 3.35}, "neighbours": {"Ba": "8 Ag (2 at 3.35 and 6 at 3.65 Å) and 6 In at 3.99 Å", "Ag": "3 In at 2.84 Å, 3 Ag at 2.97 Å and 4 Ba (1 at 3.35 and 3 at 3.65 Å)", "In": "6 Ag at 2.84 Å and 6 Ba at 3.99 Å [distorted icosahedron]"}, "lowest_mixture_of_other_formulas": [{"formula": "BaAg5", "space_group": "P6/mmm", "share_of_atoms": 0.5, "formation_energy_eV_per_atom": -0.164, "structure_is_from": "the Materials Project"}, {"formula": "BaIn2", "space_group": "Imma", "share_of_atoms": 0.375, "formation_energy_eV_per_atom": -0.655, "structure_is_from": "the Materials Project"}, {"formula": "BaAg2", "space_group": "P6/mmm", "share_of_atoms": 0.125, "formation_energy_eV_per_atom": -0.291, "structure_is_from": "the Materials Project"}], "energy_above_that_mixture_meV_per_atom": 48}, "structure": {"cell": {"a": 4.844, "c": 11.379}, "sites": [["Ba", "2c", "1/3", "2/3", 0.25], ["Ag", "4f", "1/3", "2/3", 0.5441], ["In", "2a", 0, 0, 0]], "relaxed_in": "r²SCAN", "before_relaxation": {"source": "a calculated one from the Alexandria database", "space_group": "P6_3/mmc", "cell": {"a": 4.882, "c": 11.432}, "sites": [["Ba", "2c", "1/3", "2/3", 0.25], ["Ag", "4f", "1/3", "2/3", 0.5486], ["In", "2a", 0, 0, 0]]}}, "notes_on_the_results": {"notes": ["The BaAg₂ in the mixture lies 7 meV per atom below a measured form, which is in space group Imma (COD 2009180).", "Another structure of this formula, one from Alexandria in space group R-3m, lies 1 meV per atom below the crystal, which counts as a tie, and has nearly the same volume.", "No lower state came from starting with parallel spins. The first, coarse run had moments, which died in the relaxation."]}, "run_times": {"relaxation_and_ground_state": ["The learned potential PET-MAD, first guess at the structure, which DFT may not use (8 atoms): 13 s on 4 vCPUs (Intel Xeon).", "r²SCAN single point, 5 runs (8 atoms): from 6 s (192 k-points, light settings) to 23 s (500 k-points) on 4 vCPUs, summing to 64 s.", "r²SCAN relaxation, 3 runs (8 atoms): from 6 s (500 k-points, 4 steps) to 23 s (256 k-points, spin-polarised, 5 steps) on 16 vCPUs, summing to 47 s.", "r²SCAN single point with band energies (8 atoms, 256 k-points, bands at 104 k-points): 11 s on 16 vCPUs (Intel Xeon).", "Together these used 21 vCPU-minutes."]}}